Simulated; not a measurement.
{"formula": "SrMg3Au3", "space_group": "P6_3/m", "property": "relaxed structure and formation energy", "method": {"name": "r²SCAN", "program": "dft", "known_error": "On alloys and other crystals with few anions or none in our tests, it missed measured formation enthalpies by 0.05 eV per atom and volumes by 1.5% on average. Its competing phases and elements may have used any of our builds. Put on one zero, their energies agreed within 0.13 meV per atom in nine of ten, but about one magnetic run in fifty ended in another state."}, "notes": ["A learned potential took the relaxation's first steps, and DFT finished it. No distortion of lower symmetry was looked for, except any that an order of spins or orbitals brings, so the crystal may be unstable against one.", "The values with spin–orbit coupling rest on a further run, with no atom moved. All the others leave it out.", "The hull is built from a list of measured and predicted phases of these elements, in the same method. Most of those were relaxed by a learned potential and then loosely by DFT, which in a few left the potential's cell as it was.", "In our tests the cohesive energies of 22 transition metals missed by 0.4 eV per atom on average, and a compound carries its elements' errors in proportion.", "The states at the Fermi level are averaged over about 0.1 eV.", "The formation energy is relative to fcc Sr (ferromagnetic in r²SCAN, unlike the real metal; the moments lower that metal by about 8 meV per Sr atom), hcp Mg and fcc Au.", "Our list of phases has no other structure of this formula, so none was compared."], "values": {"formation_energy_eV_per_atom": -0.569, "energy_above_hull_meV_per_atom": 80, "cohesive_energy_eV_per_atom": 3.03, "band_gap_eV": 0.0, "states_at_fermi_level_per_eV_per_atom": 0.28, "unenhanced_sommerfeld_coefficient_mJ_per_K2_per_mol_of_atoms": 0.67, "density_g_per_cm3": 7.72, "volume_Å3_per_atom": 23.08, "magnetic_order": "none", "formation_energy_with_spin_orbit_eV_per_atom": -0.577, "band_gap_with_spin_orbit_eV": 0.0, "states_at_fermi_level_with_spin_orbit_per_eV_per_atom": 0.29, "dimensions_of_bonding": 3, "is_polar": false, "nearest_neighbours_Å": {"Mg–Au": 2.71, "Sr–Au": 3.11}, "neighbours": {"Sr": "9 Au (3 at 3.11 and 6 at 3.30 Å) and 3 Mg at 3.66 Å", "Mg": "4 Au (1 at 2.71, 2 at 2.72 and 1 at 3.03 Å), 4 Mg at 3.28 Å and 1 Sr at 3.66 Å", "Au": "4 Mg (1 at 2.71, 2 at 2.72 and 1 at 3.03 Å), 2 Au at 2.92 Å and 3 Sr (1 at 3.11 and 2 at 3.30 Å)"}, "lowest_mixture_of_other_formulas": [{"formula": "SrMg2Au2", "space_group": "I4/mmm", "share_of_atoms": 0.714, "formation_energy_eV_per_atom": -0.664, "structure_is_from": "OQMD"}, {"formula": "MgAu", "space_group": "Pm-3m", "share_of_atoms": 0.286, "formation_energy_eV_per_atom": -0.61, "structure_is_from": "the Materials Project"}], "energy_above_that_mixture_meV_per_atom": 80}, "structure": {"cell": {"a": 9.087, "c": 4.519}, "sites": [["Sr", "2c", "1/3", "2/3", 0.25], ["Mg", "6h", 0.2796, 0.0396, 0.25], ["Au", "6h", 0.4312, 0.3836, 0.25]], "relaxed_in": "r²SCAN", "before_relaxation": {"source": "a calculated one from the Alexandria database", "space_group": "P6_3/m", "cell": {"a": 9.002, "c": 4.661}, "sites": [["Sr", "2c", "1/3", "2/3", 0.25], ["Mg", "6h", 0.2716, 0.0309, 0.25], ["Au", "6h", 0.4298, 0.3807, 0.25]]}}, "notes_on_the_results": {"notes": ["No lower state came from starting with parallel spins.", "Its electrons could fill whole bands, but these overlap the next by at least 1.84 eV."]}, "run_times": {"relaxation_and_ground_state": ["The learned potential PET-MAD, first guess at the structure, which DFT may not use (14 atoms): 12 s on 4 vCPUs (Intel Xeon).", "r²SCAN single point, 4 runs (14 atoms): from 16 s (128 k-points, light settings) to 44 s (128 k-points, spin-polarised, light settings) on 4 vCPUs (Intel Xeon), summing to 1.9 min.", "r²SCAN single point (14 atoms, 396 k-points): 10 s on 16 vCPUs (Intel Xeon).", "r²SCAN relaxation, 2 runs (14 atoms): 21 s (200 k-points, 7 steps) and 23 s (396 k-points, 5 steps) on 16 vCPUs (Intel Xeon).", "r²SCAN single point with band energies (14 atoms, 225 k-points, bands at 120 k-points): 35 s on 16 vCPUs (Intel Xeon).", "r²SCAN single point with density of states (14 atoms, 112 k-points, 896-point k-mesh for the density of states): 21 s on 16 vCPUs (Intel Xeon).", "r²SCAN+SOC single point with density of states (14 atoms, 112 k-points, 896-point k-mesh for the density of states): 1.7 min on 16 vCPUs (Intel Xeon).", "Together these used 65 vCPU-minutes."]}}